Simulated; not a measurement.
{"formula": "SnF4", "space_group": "I4/mmm", "property": "electronic permittivity and Born charges", "method": {"name": "HSE06 perturbation theory, with the ions held, on the structure from r²SCAN+rVV10", "program": "dft", "known_error": "In our tests of HSE06 on 19 crystals without moments, the electronic permittivity was typically 2% from the measured one, and at worst 35% too low."}, "notes": ["The indices and the reflectance, at normal incidence, hold well below the gap and above the vibrations, and the polarisability is by Clausius and Mossotti's relation. A single permittivity is a mean over directions, and the single index and the reflectance follow from the mean electronic permittivity. The principal indices are listed lowest first, and the birefringence is their spread.", "Tensors have x along a and y in the plane of a and b, and a Born tensor is that of the atom at its site's listed position, with a row for each direction of the field. An element's sites are numbered in the structure's order.", "The structure's stability wasn't tested in HSE06.", "The values leave out spin–orbit coupling.", "The remaining notes are on the crystal's structure and ground state.", "The gap of a halide in r²SCAN+rVV10 is typically 25 to 35% too narrow, by our tests."], "caution": "The crystal's structure or ground state is in some doubt; see the notes after the results.", "values": {"electronic_permittivity": 2.29, "refractive_index": 1.51, "principal_refractive_indices": [1.511, 1.511, 1.521], "birefringence": 0.009, "reflectance_below_the_gap": 0.042, "electronic_polarisability_Å3_per_formula_unit": 4.55, "electronic_permittivity_tensor": [[2.28, 0, 0], [0, 2.28, 0], [0, 0, 2.31]], "born_charges_e": [{"site": "Sn", "mean": 4.12, "tensor": [[4.39, 0, 0], [0, 4.39, 0], [0, 0, 3.58]]}, {"site": "F1", "mean": -1.2, "tensor": [[-0.65, 0, 0], [0, -2.27, 0], [0, 0, -0.67]]}, {"site": "F2", "mean": -0.86, "tensor": [[-0.74, 0, 0], [0, -0.74, 0], [0, 0, -1.12]]}]}, "structure": {"cell": {"a": 4.062, "c": 7.671}, "sites": [["Sn", "2a", 0, 0, 0], ["F", "4c", 0, 0.5, 0], ["F", "4e", 0, 0, 0.2462]], "relaxed_in": "r²SCAN+rVV10", "starting_structure": "a measured one from the Crystallography Open Database"}, "ground_state": {"method": "r²SCAN+rVV10", "program": "dft", "energy_above_hull_meV_per_atom": 0, "magnetic_order": "none"}, "notes_on_the_results": {"notes": ["The remaining notes are on the crystal's structure and ground state.", "Learned potentials relaxed some other structures of this formula and put them higher, and DFT didn't calculate them, so one may still be lower."]}, "run_times": {"this_property": ["HSE06 single point (5 atoms, 36 k-points): 6 s on 16 vCPUs (Intel Xeon).", "HSE06 DFPT permittivity and Born charges with their ground state (5 atoms, 36 k-points, 144-point k-mesh for the field's response in a reduced basis, 3×3×3 k-mesh for the exact exchange in that response): 4.8 min on 16 vCPUs (AMD EPYC).", "Together these used 78 vCPU-minutes."]}}